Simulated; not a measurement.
{"formula": "RhIrPt2", "space_group": "I-4m2", "property": "Mössbauer parameters", "of": {"nucleus": "193Ir"}, "method": {"name": "r²SCAN", "program": "dft", "known_error": "These runs use's own PAW data, which differ from the ground state's."}, "notes": ["Spin–orbit coupling is left out, which can move the gradients at and beside Ir and Pt. In our tests it moved some heavy elements' by next to nothing, and Bi's in Bi₂Se₃ by over half."], "values": {"sites": {"Ir": {"isomer_shift_mm_per_s": -0.27, "quadrupole_splitting_mm_per_s": 0.37, "Vzz_1e21_V_per_m2": 2.39, "asymmetry": 0, "Vzz_axis": "along c"}}}, "structure": {"cell": {"a": 3.876, "c": 7.771}, "sites": [["Rh", "2a", 0, 0, 0], ["Ir", "2c", 0, 0.5, 0.25], ["Pt", "2b", 0, 0, 0.5], ["Pt", "2d", 0, 0.5, 0.75]], "relaxed_in": "r²SCAN", "starting_structure": "a calculated one from the Alexandria database"}, "ground_state": {"method": "r²SCAN", "program": "dft", "energy_above_hull_meV_per_atom": 42, "magnetic_order": "none"}, "notes_on_the_results": {"notes": ["The parameters are for atoms at rest. Velocities are for the γ ray of 73 keV. The splitting has the sign of eQVzz, for the ground level's tabulated quadrupole moment Q of +751 mb (Stone, IAEA, INDC(NDS)-0833, 2021).", "By Löwdin's projections in the DFT code, Ir's d orbitals hold 7.87 electrons, and dxy + dx²−y² − (dxz + dyz)/2 − dz² is +0.04, with z along the axis of Vzz. These counts move charge from anions to cations, so they compare only between sites with like neighbours, and to about 0.03 electron. A positive imbalance makes Vzz more positive, but uneven p orbitals, which aren't counted, often outweigh it.", "The isomer shift is against Ir metal, from the density at the nucleus by a straight line that is fitted to the measured shifts of 7 sites. So few sites make the known error itself unsure, and five of them are complex ions, which we calculated in salts of our own choice."]}, "run_times": {"this_property": ["r²SCAN single point with electric field gradients (4 atoms, 18,000 k-points): 4.9 min on 4 vCPUs (Intel Xeon).", "r²SCAN single point with electric field gradients on a coarser k-mesh as a check (4 atoms, 6,615 k-points): 72 s on 4 vCPUs (Intel Xeon).", "r²SCAN single point (4 atoms, 3,456 k-points): 44 s on 4 vCPUs (Intel Xeon).", "Together these used 27 vCPU-minutes."]}}